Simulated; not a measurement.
{"formula": "PrAs", "space_group": "P4/mmm", "property": "Bader charges", "method": {"name": "r²SCAN+rVV10, with Bader's analysis of the density", "program": "our DFT code", "known_error": "In our tests on ten compounds of lanthanides with 4f in the core, our DFT code's charge on the lanthanide was 0.03 to 0.08 e higher than VASP's, and no other element's differed by more."}, "notes": ["A Bader charge is not an oxidation state: in a salt it's usually smaller, and in an alloy it also counts how the atoms share the space.", "Our own script averages the atoms' charges, and gives any maximum of the density on a bond between two like atoms of a non-metal or metalloid to those atoms.", "Electrons between the atoms, as in an electride, count as an atom's unless the density has a maximum there.", "The remaining notes are on the crystal's structure and ground state.", "A real form can lie above another if it is made at high pressure or temperature. DFT can also misrank two forms, as r²SCAN puts rutile above anatase, and hcp Co above bcc.", "Pr is calculated as trivalent, with its 4f electrons held in the core, so their moment and levels are left out. Its PAW file is pslibrary's, regenerated with an added f projector that was set by agreement with VASP."], "values": {"mean_charges_e": {"Pr": 1.41, "As": -1.41}, "mean_basin_volumes_Å3": {"Pr": 21.1, "As": 28.3}}, "structure": {"cell": {"a": 3.871, "c": 3.299}, "sites": [["Pr", "1a", 0, 0, 0], ["As", "1d", 0.5, 0.5, 0.5]], "relaxed_in": "r²SCAN+rVV10", "starting_structure": "a calculated one from the Materials Project"}, "ground_state": {"method": "r²SCAN+rVV10", "program": "our DFT code", "energy_above_hull_meV_per_atom": 484, "magnetic_order_without_4f_moments": "none"}, "notes_on_the_results": {"notes": ["The remaining notes are on the crystal's structure and ground state.", "The crystal lies 484 meV per atom above another structure of this formula, a measured one (COD 9008698) in space group Fm-3m."]}, "run_times": {"this_property": ["Our DFT code, r²SCAN+rVV10 single point with Bader charges (2 atoms, 4,032 k-points): 17 s on 4 vCPUs (Intel Xeon)."]}}